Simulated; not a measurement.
{"formula": "In3AsSe6", "space_group": "P-1", "property": "point defect", "of": {"defect": "Sn on In's site", "site": ["In", "2i", 0.0411, 0.1721, 0.1185]}, "method": {"name": "r²SCAN+rVV10 supercell at one k-point, searched from several starting structures in PBEsol, corrected for its size, and set against HSE06's band edges", "program": "VASP 6.6.1, with our DFT code for the band edges and the permittivity, and pydefect 0.10.1 for the correction", "known_error": "Twenty donors' levels were 0.15 eV from measured ones on average, but the seven deeper than 0.1 eV were 0.4 off and the worst 1.4; formation energies were 0.5 eV off for Schottky and Frenkel pairs, nearly all in halides, and a like calculation of neutral oxygen vacancies was 0.8 eV off."}, "notes": ["Charges from +1 to −1 were calculated, in a supercell of 60 atoms whose images lie 12.1 Å apart. There, at one mean-value k-point, away from Γ, VASP relaxed 13 defect structures with PBEsol, and then, with r²SCAN+rVV10, the best at each charge that the defect held. A relaxation stops, often at its first step in the second functional, once it is predicted to gain under 4 meV more in the first or 8 meV in the second, and that gain is counted. One that runs out of steps may have up to 50 meV left. The size correction (after Kumagai and Oba) uses a static permittivity of 13.2 to 18.9 by axis. Of three sites it is on the one that is lowest at a charge of +1, by 0.13 and 0.16 eV in PBEsol. Its other charges were started only there, and on another site its levels may differ.", "Only the nearest neighbours are listed, so longer bonds may be left out."], "caution": "Some of these results are doubtful; see the notes after them.", "structure": {"cell": {"a": 4.043, "b": 11.41, "c": 12.851, "alpha": 108.5, "beta": 92.4, "gamma": 102.27}, "sites": [["In", "2i", 0.0411, 0.1721, 0.1185], ["In", "2i", 0.2369, 0.6769, 0.2775], ["In", "2i", 0.347, 0.6409, 0.6429], ["As", "2i", 0.1261, 0.0899, 0.7663], ["Se", "2i", 0.0459, 0.192, 0.3383], ["Se", "2i", 0.2651, 0.5461, 0.4054], ["Se", "2i", 0.2572, 0.9506, 0.0939], ["Se", "2i", 0.2898, 0.3358, 0.8579], ["Se", "2i", 0.2704, 0.9144, 0.3806], ["Se", "2i", 0.3694, 0.6657, 0.8599]], "relaxed_in": "r²SCAN+rVV10", "starting_structure": "a calculated one from the Alexandria database"}, "values": {"host_band_gap_eV": 1.41, "stable_charges": null, "transition_levels": [{"charges": "+1/0", "above_valence_band_eV": null, "below_conduction_band_eV": null}, {"charges": "0/-1", "above_valence_band_eV": null, "below_conduction_band_eV": null}], "formation_energy_with_fermi_level_at_valence_band_top_eV": {"+1": -0.42, "0": null, "-1": 1.52}, "formation_energy_with_fermi_level_in_mid_gap_eV": null, "growth_for_these_energies": {"favours_the_defect": "most", "chemical_potentials_from_elements_at_0_K_eV": {"Sn": -0.87, "In": -1.34}, "in_equilibrium_with": ["the phases into which the crystal would decompose, in its place", "elemental As", "solid As₂Se₃ from the Materials Project", "solid In₂Se₃ (structure by analogy)", "solid SnSe₂ from the Materials Project"]}, "unpaired_electrons": {"+1": 0, "0": 1, "-1": 0}}, "ground_state": {"method": "r²SCAN+rVV10", "program": "our DFT code", "energy_above_hull_meV_per_atom": 35, "magnetic_order": "none"}, "notes_on_the_results": {"notes": ["Aligned by the mean electrostatic potential, HSE06's valence-band top lies 0.20 eV below r²SCAN+rVV10's, and its conduction-band bottom 0.18 eV above r²SCAN+rVV10's, whose gap is 1.04 eV with the supercell's settings. Unless it is said below, a deep level stays put while those edges move, so its depth changes by that edge's shift.", "At a charge of +1, it has 5 Se at 2.60 to 2.71 Å, where In had 5 Se at 2.63 to 2.78 Å. At a charge of −1, it has 6 Se at 2.79 to 3.34 Å, where In had 5 Se at 2.63 to 2.78 Å. At a charge of 0 the defect has the localised electron. 26% of its orbital is on one Sn, with 45% in all on five Se nearby. The Sn's 5 bonds to Se, of 2.60 to 2.71 Å, lengthen by between 0.08 and 0.13 Å.", "These energies put the crystal 35 meV per atom above its competing phases of other formulas, so it is taken as level with them, which narrows the chemical potentials' range or fixes them.", "The following capture's numbers are only for information, and aren't settled, since the energy of one of its two charges isn't. At a charge of 0 the defect can capture a hole from the valence-band top, which frees 0.91 eV. The atoms then move, by 3.3 amu^½ Å in mass-weighted distance, and give 0.35 eV to phonons, so the emission peaks at 0.56 eV. Of that relaxation, 0.09 eV is the correction for the cell's size, mostly for the ions' polarisation beyond it. The motion and its forces are only those within the cell. By the forces that set off that motion, the phonons' mean energy is 18 meV, and so the Huang–Rhys factor is 20. That makes the band 0.19 eV wide at half its height in the cold, and 0.32 eV at 300 K. The two states' parabolas cross 0.22 eV up, which is the classical barrier to capture without light. Any error in HSE06's gap passes into these energies.", "At a charge of 0 the electron is loosely trapped. In our tests such ones came out up to 1.1 eV deeper than in HSE06, so that charge's energy and levels aren't settled. That charge may be the lowest in mid-gap, so the energy there isn't settled.", "These numbers aren't settled, and are only for information. The charges that came out stable are +1, 0 and −1. With the Fermi level at the valence-band top, the formation energy came out at 0.49 eV at a charge of 0. A localised carrier's energy is from an orbital of the distorted cell without it, and moves with its band edge from r²SCAN to HSE06. Counted from the valence-band top, the runs put the level (+1/0) at 0.91 eV and the level (0/−1) at 1.02 eV. In mid-gap the formation energy came out at 0.29 eV.", "With the Fermi level less than 0.42 eV above the valence-band top its energy is below zero, so it would form until it had pushed the Fermi level back.", "The remaining notes are on the crystal's structure and ground state.", "The crystal's relaxation moved far from the starting structure.", "The crystal's strongest bonds, judged by their lengths, formed layers before its relaxation, and now form a three-dimensional network.", "At its size, the gap in r²SCAN+rVV10 is typically 20 to 40% too narrow, by our tests, and can be under half the real one."]}, "run_times": {"this_property": ["Our DFT code, r²SCAN single point, 2 runs (20 atoms): 23 s (20 k-points) and 40 s (90 k-points) on 4 vCPUs.", "Our DFT code, r²SCAN single point with band energies, 3 runs (20 atoms, 20 k-points): from 16 s (bands at 30 k-points) to 25 s (bands at 75 k-points) on 16 vCPUs, summing to 66 s.", "Our DFT code, r²SCAN single point with band energies, 2 runs (20 atoms): 33 s (48 k-points, bands at 4 k-points) and 1.9 min (20 k-points, bands at 61 k-points) on 4 vCPUs.", "Our DFT code, HSE06 single point with band energies (20 atoms, 24 k-points, bands at 6 k-points): 3.7 min on 32 vCPUs (AMD EPYC).", "Our DFT code, r²SCAN DFPT Γ-point phonons, permittivity and Born charges with their ground state (20 atoms, 32 k-points, further k-points of its own for the field's response): 5.3 min on 16 vCPUs (Intel Xeon).", "pydefect, finite-size charge corrections, 20 runs: 2 to 4 s each on 4 vCPUs (AMD EPYC), summing to 52 s.", "Its runs, timed or not, include those on the perfect crystal, and any on an element, but not those behind its hull of competing phases."]}}